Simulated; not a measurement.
{"formula": "Pu2NBr3", "space_group": "C2/m", "property": "magnetic ground state among collinear orders", "method": {"name": "r²SCAN+rVV10", "program": "dft", "known_error": "On compounds of Ce, Yb and the actinides in our tests, it told rightly whether a magnet has a net moment or is an antiferromagnet in 29 of 41, and gave moments to 30 of 43 that have no magnetic order."}, "notes": ["The moments are spins alone, and a site's is that within a sphere whose radius is about 0.4 of its atom's shortest bond.", "A label such as Pu1 counts that element's sites, in the structure's order.", "The values with spin–orbit coupling rest on a further run, with no atom moved and the spins started along c. All the others leave it out. A small change in an actinide's spin doesn't show that the coupling matters little.", "A partly filled 5f shell has several states in r²SCAN, and a calculation can end in one that is up to 0.1 eV per atom above the lowest, with another gap and another ranking of the magnetic orders.", "The moments on plutonium are the spins alone, without the orbital moment, which opposes the spin and is usually as large or larger. The real moments on plutonium, and their order, may be quite different, or they may vanish. With five 5f electrons plutonium's real moment is about 1 μB at most, and with six it is zero, so a larger spin here doesn't mean a larger real moment.", "r²SCAN puts the filled 5f levels of plutonium too high and the empty ones too low, so the real gap may be much wider than r²SCAN's, as it was by 1.5 to 2 eV in our tests of three dioxides.", "The ground state's two gaps alone don't show whether spin–orbit coupling has inverted the bands."], "caution": "Some of these results are doubtful; see the notes after them.", "values": {"magnetic_order": "ferromagnetic", "kind_of_order_is_decided_in_this_method": false, "net_moment_μB_per_formula_unit": 10.0, "magnetisation_T": 0.75, "site_moments_μB": {"Pu1": 4.24, "Pu2": 4.39, "N": -0.19}, "with_spin_orbit": {"sizes_of_spin_moments_μB": {"Pu": {"from": 4.08, "to": 4.22}, "N": 0.18}, "net_spin_moment_μB_per_formula_unit": 9.71}, "without_it_on_the_same_k_points": {"sizes_of_spin_moments_μB": {"Pu": {"from": 4.24, "to": 4.39}, "N": 0.19}, "net_spin_moment_μB_per_formula_unit": 10.0}, "list_of_orders": [{"order": "parallel spins", "energy_meV_per_magnetic_atom": 0}, {"order": "spins opposed in none of the Pu1–Pu1 pairs at 3.48 Å, none of the Pu1–Pu2 pairs at 3.78 Å, all of the Pu2–Pu2 pairs at 4.84 Å, none of the Pu1–Pu1 pairs at 5.46 Å and none of the Pu1–Pu2 pairs at 6.41 Å", "energy_meV_per_magnetic_atom": 0.3}, {"order": "spins opposed in none of the Pu1–Pu1 pairs at 3.48 Å, none of the Pu1–Pu2 pairs at 3.78 Å, none of the Pu2–Pu2 pairs at 4.84 Å, all of the Pu1–Pu1 pairs at 5.46 Å and all of the Pu1–Pu2 pairs at 6.41 Å", "energy_meV_per_magnetic_atom": 1.2}]}, "structure": {"cell": {"a": 16.696, "b": 3.938, "c": 10.931, "beta": 119.58}, "sites": [["Pu", "4i", 0.0839, 0, 0.4497], ["Pu", "4i", 0.3684, 0, 0.2161], ["N", "4i", 0.0723, 0, 0.6499], ["Br", "4i", 0.1604, 0, 0.0151], ["Br", "4i", 0.2699, 0, 0.3813], ["Br", "4i", 0.4499, 0, 0.7727]], "relaxed_in": "r²SCAN+rVV10", "starting_structure": "a calculated one from the Alexandria database"}, "ground_state": {"method": "r²SCAN+rVV10", "program": "dft", "energy_above_hull_meV_per_atom": 0}, "notes_on_the_results": {"notes": ["By their coarse meshes of k-points, the list's energies can be several meV off.", "The crystal's strongest bonds, judged by their lengths, formed layers before its relaxation, and now form a three-dimensional network.", "The magnetic order is undecided, since the lowest states are too close to rank with confidence. One of them has opposed spins and no net moment, and the values are for another. The pairs that Br bridges at over 140° are Pu–Br–Pu at 6.41 Å (159°).", "This is the lowest state found from 31 collinear starts. The list's distances and energies, per Pu, are from rougher runs with fewer k-points, on the structure relaxed from parallel spins. With the two compared states relaxed and with the full k-points, the best other state lies 0.5 meV per Pu higher. The list leaves out further states, from +1.5 up."]}}